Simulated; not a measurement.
{"material": "amorphous SiO₂/largely crystalline HfO₂ with an oxide layer of 50% Ce and 50% Li", "family": "dipole layers between amorphous silica and largely crystalline hafnia", "design": {"dopant": "Li", "codopant": "Ce", "share": 50}, "added_cations_1e14_per_cm2": {"Ce": 3.63, "Li": 3.63}, "method": "Learned potentials made this structure. NEP89 quenched the two films, and PET-MAD relaxed them, and then, with every mass set to 25 u, melted the middle of the stack at 5000 K, held it at 3200 K for 4.5 ps, cooled it to 1400 K in 9 ps and then to 100 K, and relaxed it. r²SCAN at 500 eV (PAW, Γ point, dipole correction) then relaxed it for up to 12 steps, towards 0.12 eV/Å. Atoms tagged 0 stayed where the potentials put them, and those tagged 2 moved as one body. The undoped stacks' and crystalline oxides' values were calculated beforehand in the DFT code, with the same PAW files. A threshold shift is the vacuum step of a blank, which is the same stack with a layer of HfO₂, less this stack's.", "check_against_measurements": "This method missed its check: for six elements, differences between mean shifts were 0.32 V off, where 0.25 was allowed and predicting no change gives 0.44. That supports a large change's direction, and not its size. The other quantities are unchecked. No measured shift was compared for Ce. No measured shift was compared for Li.", "limits": "There is no silicon channel, gate metal or fixed charge, and the layer was put at the interface by hand. The potentials have no explicit long-range electrostatics. PET-MAD's energies favour large dipoles more than r²SCAN's do, so it probably exaggerates differences between layers. The slab's free faces can set its gap. The melt's height is fixed by an assumed volume for each oxide, which the added thickness mostly repeats.", "note": "This is one small glass. Its step scatters from glass to glass by 0.6 to 1.2 V, depending on the layer, so only the mean of many is a prediction. A state's shares are as the DFT code divides it among the atoms, and another division would give other shares.", "zero_of_the_shifts": "The blank only adds HfO₂ to HfO₂, which should shift nothing, yet its vacuum step lies 0.26 ± 0.05 V from that of the stack with no layer, for an unknown cause. So the zero of these shifts is unsure by about that much, and those from the blank were mostly more negative than the measured ones.", "threshold_shift_of_all_cells_V": {"mean": -0.729, "standard_error": 0.064, "cells": 121, "mean_from_the_stack_with_no_layer": -0.467}, "r2SCAN": {"vacuum_step_hafnia_less_silica_eV": -0.786, "slab_gap_eV": 1.735, "highest_filled_state_shares": {"O": 0.95, "Si": 0.0, "Hf": 0.05, "Li": 0.0, "Ce": 0.0}, "lowest_empty_state_shares": {"O": 0.04, "Si": 0.0, "Hf": 0.0, "Li": 0.0, "Ce": 0.95}, "threshold_shift_V": -0.212, "largest_force_left_eV_per_angstrom": 0.104, "dopants": {"Ce": {"effective_coordination_number": 5.62, "oxygen_bond_angstrom": 2.267, "share_of_its_oxygens_on_Si": 0.28, "share_of_its_oxygens_on_Hf": 0.61}, "Li": {"effective_coordination_number": 3.43, "oxygen_bond_angstrom": 1.972, "share_of_its_oxygens_on_Si": 0.25, "share_of_its_oxygens_on_Hf": 0.58}}, "Si_O_Si_bridges": 45, "oxygens_on_one_Si": 6, "O_O_bonds": 0}, "structure_from_the_learned_potentials": {"cell_angstrom": [10.5, 10.5, 29.0], "elements": "O O Si Si Si Si O Si O O O Si O O O O O O O O Si Si Si Si O O O O O O O Si O O O O O O Si O Si O O O Si Si Si Si O O Si Si Si O O O Si O O O O O O Si Si Si O O O O O O Hf O O O Hf O Hf O O Hf Hf O Hf O O O O Hf O Hf Hf O O O O O O O O O O O O O O O O Hf O O Hf Hf O Hf O O O O Hf Hf Hf O Hf Hf Hf Hf O O O O O O Hf O O O O Hf Hf O O Hf Li Ce O Ce O O O Li O Li O O Li O Ce O O Ce", "tags": "010000111110011101010010010000100010011011011011111011111011000100110000112111222221222122211122112221212111111212222112121212211211222112112121111111111111111111", "positions_angstrom": [[1.488, 1.186, 7.185], [5.63, 0.773, 12.248], [5.208, 3.607, 6.53], [2.001, 6.512, 8.75], [0.108, 1.765, 7.88], [2.524, 10.424, 6.96], [1.318, 10.416, 15.166], [9.702, 1.066, 11.459], [3.694, 2.144, 13.725], [4.467, 10.462, 14.503], [9.439, 1.042, 15.278], [10.142, 4.735, 8.18], [2.964, 9.984, 8.478], [8.998, 7.753, 10.461], [3.275, 1.283, 10.144], [4.734, 9.616, 10.471], [0.076, 7.246, 5.386], [5.744, 8.641, 12.799], [6.92, 10.474, 6.398], [1.482, 8.711, 12.708], [5.449, 0.636, 6.732], [6.545, 5.991, 6.671], [2.645, 3.269, 13.044], [3.738, 6.014, 6.394], [5.057, 3.62, 8.146], [6.748, 3.86, 10.147], [7.717, 6.801, 5.915], [5.443, 2.107, 6.053], [2.614, 6.814, 5.562], [1.752, 9.341, 6.028], [1.94, 7.296, 10.162], [5.653, 4.68, 9.209], [9.348, 0.839, 7.371], [1.266, 7.563, 7.754], [7.28, 9.627, 11.049], [9.539, 5.99, 7.359], [3.376, 6.123, 7.979], [4.165, 3.2, 18.515], [8.308, 3.915, 10.611], [9.103, 8.836, 6.501], [5.834, 9.775, 11.651], [0.702, 2.01, 9.397], [10.342, 3.314, 7.4], [0.833, 1.13, 11.689], [4.287, 5.637, 11.967], [9.23, 7.217, 6.315], [5.07, 1.202, 13.686], [6.558, 7.321, 13.326], [4.611, 5.249, 10.39], [9.107, 4.363, 9.313], [1.809, 1.86, 10.6], [4.172, 0.146, 9.357], [1.675, 7.404, 11.796], [3.756, 4.487, 13.002], [8.53, 5.19, 11.608], [9.278, 8.628, 15.865], [9.137, 6.694, 11.721], [7.96, 9.428, 8.595], [2.281, 3.166, 11.451], [9.566, 10.474, 10.238], [6.523, 4.466, 6.104], [3.907, 4.44, 5.966], [3.986, 0.092, 6.212], [8.499, 9.27, 10.09], [1.427, 7.761, 6.138], [8.323, 10.082, 7.169], [3.13, 6.742, 12.216], [1.358, 3.134, 13.98], [5.176, 6.732, 6.204], [1.083, 5.178, 8.79], [6.45, 5.825, 8.322], [5.37, 0.556, 8.351], [4.182, 1.105, 18.857], [2.339, 5.542, 19.931], [7.589, 4.238, 21.792], [5.709, 6.074, 12.674], [7.754, 1.563, 19.522], [9.44, 2.799, 19.608], [7.59, 8.019, 23.171], [0.595, 6.772, 21.589], [4.09, 4.244, 21.801], [5.84, 5.355, 22.075], [4.088, 8.022, 23.176], [9.284, 5.604, 19.939], [5.84, 0.111, 22.083], [0.59, 4.243, 21.801], [9.34, 1.473, 23.564], [4.383, 9.67, 18.124], [2.339, 1.478, 23.571], [4.09, 2.774, 23.195], [5.84, 1.475, 23.561], [0.567, 6.947, 19.382], [7.524, 7.025, 19.449], [0.515, 5.427, 17.965], [2.34, 9.17, 23.608], [2.34, 3.923, 23.614], [4.081, 5.885, 17.939], [6.391, 7.205, 14.926], [9.336, 3.918, 23.613], [0.593, 9.497, 21.791], [4.082, 1.525, 21.608], [5.861, 5.51, 19.938], [2.338, 6.728, 23.554], [3.452, 8.485, 15.9], [7.588, 1.52, 21.606], [7.108, 10.268, 15.325], [5.6, 1.37, 17.088], [9.171, 3.167, 16.576], [8.072, 0.593, 17.767], [7.607, 1.572, 16.047], [2.672, 3.763, 16.225], [4.078, 6.773, 21.59], [9.243, 9.312, 17.795], [0.592, 8.02, 23.176], [5.842, 9.166, 23.603], [2.34, 0.116, 22.089], [7.59, 9.493, 21.785], [9.335, 0.257, 19.978], [6.041, 2.128, 14.601], [4.088, 9.498, 21.791], [5.766, 4.558, 18.126], [0.59, 2.773, 23.196], [2.404, 4.472, 18.079], [9.341, 6.723, 23.543], [4.311, 2.53, 16.022], [9.34, 5.354, 22.075], [2.339, 5.36, 22.08], [4.061, 7.088, 19.571], [5.925, 0.617, 19.874], [5.843, 3.92, 23.614], [0.228, 6.579, 12.042], [2.394, 0.568, 19.781], [5.838, 6.726, 23.542], [0.592, 1.525, 21.608], [7.59, 2.771, 23.192], [0.314, 0.326, 17.772], [1.17, 2.895, 18.298], [9.338, 9.164, 23.601], [5.795, 8.016, 19.842], [9.218, 4.284, 18.259], [9.341, 0.11, 22.084], [7.201, 3.2, 18.512], [7.588, 6.767, 21.587], [0.526, 1.418, 19.475], [6.12, 9.49, 18.922], [10.064, 9.624, 14.194], [5.457, 4.182, 16.186], [2.206, 9.441, 17.338], [0.502, 8.152, 17.697], [2.353, 8.084, 19.383], [7.342, 8.408, 17.788], [2.768, 9.447, 14.129], [2.998, 1.192, 17.019], [5.222, 5.539, 14.929], [9.287, 8.09, 19.477], [8.902, 2.495, 11.167], [7.862, 7.171, 16.261], [7.622, 5.68, 17.828], [5.483, 9.231, 16.051], [9.096, 0.355, 12.753], [8.162, 7.35, 12.907], [0.756, 2.075, 15.909]]}, "structure_after_r2SCAN": {"cell_angstrom": [10.5, 10.5, 29.0], "elements": "O O Si Si Si Si O Si O O O Si O O O O O O O O Si Si Si Si O O O O O O O Si O O O O O O Si O Si O O O Si Si Si Si O O Si Si Si O O O Si O O O O O O Si Si Si O O O O O O Hf O O O Hf O Hf O O Hf Hf O Hf O O O O Hf O Hf Hf O O O O O O O O O O O O O O O O Hf O O Hf Hf O Hf O O O O Hf Hf Hf O Hf Hf Hf Hf O O O O O O Hf O O O O Hf Hf O O Hf Li Ce O Ce O O O Li O Li O O Li O Ce O O Ce", "tags": "010000111110011101010010010000100010011011011011111011111011000100110000112111222221222122211122112221212111111212222112121212211211222112112121111111111111111111", "positions_angstrom": [[1.488, 1.186, 7.185], [5.751, 0.766, 12.095], [5.208, 3.607, 6.53], [2.001, 6.512, 8.75], [0.108, 1.765, 7.88], [2.524, 10.424, 6.96], [1.576, 10.401, 15.062], [9.702, 1.052, 11.42], [3.863, 2.161, 13.551], [4.665, 10.549, 14.43], [9.723, 1.06, 15.088], [10.142, 4.735, 8.18], [2.964, 9.984, 8.478], [9.122, 7.715, 10.383], [3.28, 1.26, 10.164], [4.756, 9.58, 10.435], [0.076, 7.246, 5.386], [5.796, 8.657, 12.798], [6.92, 10.474, 6.398], [1.605, 8.789, 12.604], [5.449, 0.636, 6.732], [6.545, 5.991, 6.671], [2.787, 3.286, 12.957], [3.738, 6.014, 6.394], [5.057, 3.62, 8.146], [6.747, 3.887, 10.173], [7.717, 6.801, 5.915], [5.443, 2.107, 6.053], [2.614, 6.814, 5.562], [1.752, 9.341, 6.028], [1.986, 7.298, 10.148], [5.653, 4.68, 9.209], [9.348, 0.839, 7.371], [1.266, 7.563, 7.754], [7.332, 9.477, 11.014], [9.539, 5.99, 7.359], [3.376, 6.123, 7.979], [4.478, 3.19, 18.292], [8.32, 3.912, 10.599], [9.103, 8.836, 6.501], [5.891, 9.734, 11.583], [0.713, 2.02, 9.39], [10.342, 3.314, 7.4], [0.831, 1.163, 11.683], [4.36, 5.684, 11.93], [9.23, 7.217, 6.315], [5.246, 1.242, 13.536], [6.656, 7.338, 13.258], [4.618, 5.29, 10.353], [9.076, 4.357, 9.276], [1.82, 1.875, 10.59], [4.172, 0.146, 9.357], [1.758, 7.433, 11.771], [3.857, 4.522, 12.941], [8.643, 5.174, 11.589], [9.539, 8.627, 15.745], [9.233, 6.686, 11.675], [7.96, 9.428, 8.595], [2.334, 3.2, 11.384], [9.615, 10.45, 10.197], [6.523, 4.466, 6.104], [3.907, 4.44, 5.966], [3.986, 0.092, 6.212], [8.567, 9.226, 10.055], [1.427, 7.761, 6.138], [8.323, 10.082, 7.169], [3.208, 6.783, 12.202], [1.513, 3.161, 13.904], [5.176, 6.732, 6.204], [1.083, 5.178, 8.79], [6.45, 5.825, 8.322], [5.37, 0.556, 8.351], [4.496, 1.108, 18.715], [2.662, 5.52, 19.735], [7.915, 4.214, 21.598], [5.801, 6.107, 12.594], [8.068, 1.558, 19.331], [9.754, 2.787, 19.418], [7.916, 7.995, 22.977], [0.92, 6.749, 21.396], [4.415, 4.22, 21.608], [6.166, 5.331, 21.882], [4.414, 7.998, 22.983], [9.602, 5.586, 19.751], [6.166, 0.087, 21.89], [0.916, 4.219, 21.608], [9.665, 1.449, 23.37], [4.688, 9.687, 17.944], [2.664, 1.454, 23.377], [4.415, 2.75, 23.001], [6.166, 1.451, 23.368], [0.88, 6.94, 19.199], [7.822, 7.027, 19.279], [0.825, 5.433, 17.77], [2.666, 9.146, 23.414], [2.665, 3.899, 23.421], [4.396, 5.876, 17.739], [6.565, 7.201, 14.859], [9.662, 3.895, 23.419], [0.918, 9.473, 21.598], [4.408, 1.501, 21.414], [6.167, 5.509, 19.748], [2.664, 6.704, 23.361], [3.742, 8.47, 15.737], [7.914, 1.497, 21.412], [7.382, 10.286, 15.129], [5.93, 1.381, 16.928], [9.468, 3.154, 16.418], [8.378, 0.609, 17.565], [7.88, 1.58, 15.865], [2.976, 3.778, 16.026], [4.403, 6.749, 21.397], [9.543, 9.325, 17.689], [0.917, 7.996, 22.982], [6.168, 9.142, 23.409], [2.666, 0.092, 21.895], [7.916, 9.469, 21.591], [9.654, 0.237, 19.768], [6.26, 2.152, 14.411], [4.414, 9.474, 21.598], [6.093, 4.566, 17.937], [0.915, 2.75, 23.002], [2.712, 4.493, 17.88], [9.667, 6.699, 23.349], [4.607, 2.54, 15.898], [9.665, 5.33, 21.881], [2.665, 5.336, 21.886], [4.374, 7.073, 19.391], [6.244, 0.603, 19.692], [6.168, 3.896, 23.42], [0.312, 6.627, 12.067], [2.704, 0.562, 19.594], [6.164, 6.702, 23.348], [0.917, 1.501, 21.415], [7.915, 2.748, 22.998], [0.608, 0.357, 17.59], [1.494, 2.907, 18.122], [9.664, 9.14, 23.407], [6.093, 8.016, 19.669], [9.515, 4.292, 18.093], [9.667, 0.086, 21.891], [7.507, 3.214, 18.374], [7.914, 6.743, 21.394], [0.841, 1.432, 19.295], [6.41, 9.487, 18.744], [10.27, 9.642, 14.083], [5.79, 4.174, 16.009], [2.501, 9.468, 17.158], [0.792, 8.177, 17.55], [2.67, 8.067, 19.194], [7.645, 8.433, 17.651], [2.995, 9.458, 14.039], [3.297, 1.197, 16.872], [5.363, 5.597, 14.897], [9.594, 8.074, 19.337], [8.896, 2.475, 11.123], [8.123, 7.194, 16.129], [7.931, 5.693, 17.642], [5.755, 9.263, 15.901], [9.1, 0.296, 12.68], [8.241, 7.369, 12.813], [1.043, 2.068, 15.789]]}, "run_times": ["melt and quench of 2 cells with the learned potential PET-MAD, 64 runs (162 atoms): 2,129 to 5,358 s each on 4 vCPUs (AMD EPYC, Intel Xeon).", "r²SCAN relaxation, 128 runs (162 atoms): 332 to 5,263 s each on 16 vCPUs (AMD EPYC, Intel Xeon).", "HSE06 single point, 4 runs (162 atoms): 456 to 1,578 s each on 16 vCPUs (AMD EPYC, Intel Xeon)."]}